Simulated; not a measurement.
{"formula": "UNi2Al3", "space_group": "P6/mmm", "property": "electric field gradients and quadrupole couplings", "method": {"name": "r²SCAN", "program": "our DFT code", "known_error": "In our tests on 74 crystals, none a known magnet or with a U, 83 quadrupole couplings lay typically 10% from the measured ones, but small ones can be far off, and in four salts with nearly degenerate d orbitals Fe's Mössbauer splittings were mostly 1.6 to 3 times too large."}, "notes": ["The gradients are for atoms at rest. Vzz is the tensor's principal value of largest size. A coupling is the size of eQVzz/h, for the isotope's tabulated quadrupole moment Q (Stone, IAEA, INDC(NDS)-0833, 2021).", "Spin–orbit coupling is left out, which can move the gradients at and beside U. In our tests it moved some heavy elements' by next to nothing, and Bi's in Bi₂Se₃ by over half.", "The gradient at Ni is less sure than the known error says. In our repeats of gradients over 0.3 × 10²¹ V/m² that passed our other checks, our DFT code's and VASP's sizes differed by over a quarter at 17 of 48 sites of Ni and 12 of 44 of Ir, against 4% of all others.", "The gradients are those of the magnetic state, whose order, uneven filling of the orbitals or slight distortion can give a site a gradient or an asymmetry that the structure's symmetry forbids. Where it makes a site's atoms differ, the largest is given. An NQR line leaves out the hyperfine field of that order, which would split it.", "The remaining notes are on the crystal's structure and ground state.", "A partly filled 5f shell has several states in r²SCAN, and a calculation can end in one that is up to 0.1 eV per atom above the lowest, with another gap and another ranking of the magnetic orders. In our tests, r²SCAN's volumes for metals with moments on uranium ran from 4% too small to 7% too large.", "DFT can miss strong correlation in the 5f bands of uranium, so the real states at the Fermi level may be quite different.", "r²SCAN can give a metal moments that are too large, or that the real one lacks, and can choose the wrong order."], "caution": "Some of these results are doubtful; see the notes after them.", "structure": {"cell": {"a": 5.192, "c": 4.024}, "sites": [["U", "1a", 0, 0, 0], ["Ni", "2c", "1/3", "2/3", 0], ["Al", "3g", 0.5, 0, 0.5]], "relaxed_in": "r²SCAN", "starting_structure": "a measured one from the Crystallography Open Database"}, "values": {"sites": {"U": {"Vzz_1e21_V_per_m2": null}, "Ni": {"Vzz_1e21_V_per_m2": -0.43, "asymmetry": 0.12, "isotope": "61Ni", "quadrupole_coupling_size_MHz": 1.68, "highest_NQR_line_MHz": 0.844}, "Al": {"Vzz_1e21_V_per_m2": -1.63, "asymmetry": 0.17, "Vzz_axis": "along c", "isotope": "27Al", "quadrupole_coupling_size_MHz": 5.77, "highest_NQR_line_MHz": 1.72}}}, "ground_state": {"method": "r²SCAN", "program": "our DFT code", "energy_above_hull_meV_per_atom": 4, "magnetic_order": "antiferromagnetic"}, "notes_on_the_results": {"notes": ["In 10²¹ V/m², Vzz comes out as +14.3 (asymmetry 0.18) at U. That isn't given as a value, since the f shell may be partly filled, and this calculation can't be relied on for which of its orbitals are filled.", "By Löwdin's projections, Al's p orbital along the axis of Vzz holds 0.91 electrons, and the two across it 0.74 each on average. These counts move charge from anions to cations, so they compare only between sites with like neighbours, and to about 0.03 electron. In our tests an imbalance of under 0.2 electron followed the gradient poorly.", "At Ni, a coarser mesh of k-points may change the gradient by up to a quarter, or by 0.04 × 10²¹ V/m² where it is small.", "The remaining notes are on the crystal's structure and ground state.", "The ground state's moments on uranium are the spins alone, without the orbital moments that spin–orbit coupling brings. The real moments on uranium, and their order, may be quite different, and in many such metals they vanish.", "In its magnetic order, a distortion strains the crystal by up to 0.2%, which is averaged out in the structure that is given."]}, "run_times": {"this_property": ["Our DFT code, r²SCAN single point with electric field gradients, 2 runs (12 atoms, spin-polarised): 30 s (600 k-points) and 42 s (1,008 k-points) on 16 vCPUs (AMD EPYC).", "Our DFT code, r²SCAN single point (12 atoms, 600 k-points, spin-polarised): 40 s on 16 vCPUs (AMD EPYC).", "Together these used 30 vCPU-minutes."]}}